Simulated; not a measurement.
{"formula": "PdSO4", "space_group": "C2/c", "property": "point defect", "of": {"defect": "interstitial Li"}, "method": {"name": "r²SCAN supercell at one k-point, searched from several starting structures in PBEsol, corrected for its size, and set against HSE06's band edges", "program": "VASP 6.6.1, with our DFT code for the band edges and the permittivity, and pydefect 0.10.1 for the correction", "known_error": "This sort of defect wasn't checked systematically, but donors' levels deeper than 0.1 eV were 0.4 eV from measured ones on average, and anion vacancies' 0.6 eV; formation energies were 0.5 eV off for Schottky and Frenkel pairs, nearly all in halides, and a like calculation of neutral oxygen vacancies was 0.8 eV off."}, "notes": ["Charges from +1 to −1 were calculated, in a supercell of 48 atoms whose images lie 9.6 Å apart. There, at one mean-value k-point, away from Γ, VASP relaxed six defect structures with PBEsol, and then, with r²SCAN, the best at each charge that the defect held. A relaxation stops, often at its first step in the second functional, once it is predicted to gain under 4 meV more in the first or 8 meV in the second, and that gain is counted. One that runs out of steps may have up to 50 meV left. The size correction (after Kumagai and Oba) uses a static permittivity of 5.1 to 6.4 by axis.", "Only its likeliest places were calculated, so a lower one may have been missed. Only the nearest neighbours are listed, so longer bonds may be left out. In such a compound of Pd, HSE06's gap may be too wide as well as too narrow, and the levels' depths err with it. The edges' error also passes into the formation energies of charged states, and of those with a shallow or localised carrier.", "The remaining notes are on the crystal's structure and ground state.", "In our tests on compounds of Rh, Ir, Pd, Pt or Au with oxygen or a halogen, the gap in r²SCAN was typically 30 to 50% narrower than HSE06's, which may itself be too wide."], "caution": "The crystal's structure or ground state is in some doubt; see the notes after the results.", "structure": {"cell": {"a": 7.471, "b": 6.02, "c": 7.691, "beta": 99.67}, "sites": [["Pd", "4c", 0.25, 0.25, 0], ["S", "4e", 0, 0.0779, 0.25], ["O", "8f", 0.0135, 0.2173, 0.0932], ["O", "8f", 0.1682, 0.0577, 0.7856]], "relaxed_in": "r²SCAN", "starting_structure": "a calculated one from the Materials Project"}, "values": {"host_band_gap_eV": 3.15, "stable_charges": [1, 0], "further_charges_may_be_stable": true, "transition_levels": [{"charges": "+1/0", "above_valence_band_eV": 1.9, "below_conduction_band_eV": 1.25, "kind": "electron localised at the defect"}], "formation_energy_with_fermi_level_at_valence_band_top_eV": {"+1": -0.36, "0": 1.54}, "formation_energy_with_fermi_level_in_mid_gap_eV": 1.22, "growth_for_these_energies": {"favours_the_defect": "most", "chemical_potentials_from_elements_at_0_K_eV": {"Li": -4.02}, "in_equilibrium_with": ["elemental Pd", "solid Li₂Pd(SO₄)₂ (structure by analogy)"]}, "unpaired_electrons": {"+1": 0, "0": 1}, "capture_of_a_carrier": {"charge_before": 0, "captures": "hole", "zero_phonon_line_eV": 1.9, "relaxation_energy_eV": 0.57, "mean_phonon_energy_meV": 77, "huang_rhys_factor": 7.4, "classical_barrier_to_nonradiative_capture_eV": 0.77, "emission_peak_if_radiative_eV": 1.33, "emission_width_at_300_K_eV": 0.52}}, "ground_state": {"method": "r²SCAN", "program": "our DFT code", "energy_above_hull_meV_per_atom": 9, "magnetic_order": "none"}, "notes_on_the_results": {"notes": ["Aligned by the mean electrostatic potential, HSE06's valence-band top lies 1.03 eV below r²SCAN's, and its conduction-band bottom 0.70 eV above r²SCAN's, whose gap is 1.43 eV with the supercell's settings. Unless it is said below, a deep level stays put while those edges move, so its depth changes by that edge's shift.", "At the level (+1/0) the electron is localised on a single Pd (one with 4 O neighbours). Its energy is taken from the orbital that it fills, in the distorted cell with that orbital empty, since r²SCAN would spread it out, and moves with the conduction-band bottom from r²SCAN to HSE06. It isn't known whether the defect can turn negative, since no starting structure put a second electron into the first one's distortion.", "At a charge of +1, it has 4 O at 2.01 to 2.26 Å. At a charge of 0 the defect has the localised electron. 65% of its orbital is on one Pd. The Pd's 4 bonds to O, of 2.01 to 2.05 Å, lengthen by 0.12 Å.", "From its element at 0 K, whatever else that would form, it costs 4.02 eV less.", "At a charge of 0 the defect can capture a hole from the valence-band top, which frees 1.90 eV. The atoms then move, by 2.1 amu^½ Å in mass-weighted distance, and give 0.57 eV to phonons, so the emission peaks at 1.33 eV. Of that relaxation, 0.15 eV is the correction for the cell's size, mostly for the ions' polarisation beyond it. The motion and its forces are only those within the cell. By the forces that set off that motion, the phonons' mean energy is 77 meV, and so the Huang–Rhys factor is 7.4. That makes the band 0.49 eV wide at half its height in the cold, and 0.52 eV at 300 K. The two states' parabolas cross 0.77 eV up, which is the classical barrier to capture without light. Any error in HSE06's gap passes into these energies. Stiff modes rule the phonons' mean energy, so the Huang–Rhys factor is a lower bound. In our tests in GaN, this method's emission peaks were 0.15 to 0.9 eV too low.", "By this method an electron also traps itself in the perfect crystal, by 0.50 eV, so no more than the rest of its depth binds it to the defect.", "O₂ is taken as no richer than at 1000 K and 1 bar, and all else is at 0 K. With the Fermi level less than 0.36 eV above the valence-band top its energy is below zero, so it would form until it had pushed the Fermi level back.", "The remaining notes are on the crystal's structure and ground state.", "The crystal lies 9 meV per atom above another structure of this formula, one from OQMD in space group P4_2/m."]}, "run_times": {"this_property": ["Our DFT code, r²SCAN single point (12 atoms, 63 k-points): 6 s on 4 vCPUs (Intel Xeon Platinum 8488C).", "Our DFT code, HSE06 single point (12 atoms, 108 k-points): 41 s on 16 vCPUs (Intel Xeon).", "Our DFT code, r²SCAN single point with band energies (12 atoms, 108 k-points, bands at 4 k-points): 6 s on 4 vCPUs (AMD EPYC 9R45).", "Our DFT code, r²SCAN DFPT Γ-point phonons, permittivity and Born charges with their ground state (12 atoms, 147 k-points, further k-points of its own for the field's response): 6.8 min on 4 vCPUs (AMD EPYC 7R43).", "pydefect, finite-size charge corrections, 14 runs: 2 to 4 s each on 4 vCPUs (AMD EPYC), summing to 32 s.", "Its runs, timed or not, include those on the perfect crystal, and any on an element, but not those behind its hull of competing phases."]}}